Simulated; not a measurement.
{"formula": "Rb2Bi2USe6", "space_group": "C2/m", "property": "Bader charges", "method": {"name": "r²SCAN+rVV10, with Bader's analysis of the density", "program": "our DFT code", "known_error": "In our tests on over 100 crystals, our DFT code's and VASP's mean charges of an element differed by 0.01 e in the median, and by about 0.3 e at most, in perchlorates, where our DFT code's match a calculation with all the electrons."}, "notes": ["A Bader charge is not an oxidation state: in a salt it's usually smaller, and in an alloy it also counts how the atoms share the space.", "Our own script averages the atoms' charges, and gives any maximum of the density on a bond between two like atoms of a non-metal or metalloid to those atoms.", "The values leave out spin–orbit coupling.", "The remaining notes are on the crystal's structure and ground state.", "A partly filled 5f shell has several states in r²SCAN, and a calculation can end in one that is up to 0.1 eV per atom above the lowest, with another gap and another ranking of the magnetic orders.", "The ground state's moments on uranium are the spins alone, without the orbital moments that spin–orbit coupling brings. The real moments on uranium, and their order, may be quite different, or they may vanish.", "r²SCAN puts the filled 5f levels of uranium too high and the empty ones too low, so the real gap may be much wider than r²SCAN's.", "The ground state's band edges weren't searched for again with spin–orbit coupling, so its gap with that may be too wide. The ground state's two gaps alone don't show whether spin–orbit coupling has inverted the bands.", "With spin–orbit coupling a gap in r²SCAN+rVV10 is usually too narrow, unless the bands are inverted, so it needn't be nearer the real one than the gap without.", "r²SCAN+rVV10 can choose the wrong magnetic order, or give one to a crystal that really has none."], "structure": {"cell": {"a": 7.323, "b": 12.612, "c": 8.44, "beta": 107.31}, "sites": [["Rb", "4g", 0, 0.1699, 0], ["Bi", "4h", 0, 0.3308, 0.5], ["U", "2c", 0, 0, 0.5], ["Se", "4i", 0.2547, 0, 0.3032], ["Se", "8j", 0.2331, 0.1616, 0.7004]], "relaxed_in": "r²SCAN+rVV10", "starting_structure": "a calculated one from the Alexandria database"}, "values": {"mean_charges_e": {"Rb": 0.81, "Bi": 1.19, "U": 1.99, "Se": -1.0}, "mean_basin_volumes_Å3": {"Rb": 29.5, "Bi": 23.8, "U": 21.1, "Se": 38.0}}, "ground_state": {"method": "r²SCAN+rVV10", "program": "our DFT code", "energy_above_hull_meV_per_atom": 0, "magnetic_order": "antiferromagnetic"}, "notes_on_the_results": {"notes": ["The basins leave out 4% of the cell, where the density is under 0.001 electrons per bohr³.", "The remaining notes are on the crystal's structure and ground state.", "The spins lie 7.3 Å or more apart and hardly couple, so they would be paramagnetic at all but the lowest temperatures."]}, "run_times": {"this_property": ["Our DFT code, r²SCAN+rVV10 single point with Bader charges (22 atoms, 60 k-points, spin-polarised): 1.8 min on 16 vCPUs (Intel Xeon)."]}}